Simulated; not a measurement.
{"formula": "Fe6RhIr", "space_group": "P4/mmm", "property": "orbital make-up of the electronic states", "method": {"name": "r²SCAN, with Löwdin's projections of the states", "program": "our DFT code", "known_error": "In our tests on 61 crystals, our DFT code and VASP agreed within 0.05 eV on a centre and 1 point on a share nine times in ten, but another choice of orbitals often changes a share by 10 to 60% of itself, and typically moves a centre by 0.1 eV, or by 0.3 for an early metal's d and 0.7 for a metal's p."}, "notes": ["Our DFT code projects the states on free atoms' orbitals, made orthogonal by Löwdin's method, and our own script averages over energy, so counts and shares are approximate.", "A shell's centre is the mean energy of the middle 80% of its filled states, over all its element's atoms, and its marks are the means around their 10% and 90% points. Its count includes its share of the bonds, so a formally empty shell has one too.", "Energies are from the Fermi level, and states are counted down to −12 eV. A shell may have gaps between its marks, so its centre is a mean and needn't be a level. Weight in a distant band can pull a mark far out, and the centre too.", "Densities of states are of both spins, and are converged to about 5%, except beside narrow peaks and in dips. Those at the Fermi level are averaged over about 0.1 eV, so beside a steep edge they take in its tail.", "The rest of the states lies in shells that aren't named, such as most elements' outer s, or in no orbital, as between the atoms. Most metals' empty p shells aren't projected on, so their neighbours' counts and shares take in part of that weight.", "These states are calculated without spin–orbit coupling, which would split Ir 5d.", "The remaining notes are on the crystal's structure and ground state.", "r²SCAN puts the magnetic metals Cr, Fe and Co too low in energy beside many of their compounds, so one that has been made can seem unstable, most of all where that element is among its competing phases.", "The magnetic orders were compared without spin–orbit coupling, which is strong on Rh and Ir, and can change which is lowest.", "r²SCAN can give a metal moments that are too large, or that the real one lacks, and can choose the wrong order."], "structure": {"cell": {"a": 5.885, "c": 2.932}, "sites": [["Fe", "2e", 0, 0.5, 0.5], ["Fe", "4j", 0.2491, 0.2491, 0], ["Rh", "1b", 0, 0, 0.5], ["Ir", "1d", 0.5, 0.5, 0.5]], "relaxed_in": "r²SCAN", "starting_structure": "a calculated one from the Alexandria database"}, "values": {"filled_shells": {"Fe 3d": {"electrons_per_atom": 6.6, "centre_eV": -2.84, "lower_mark_eV": -5.0, "upper_mark_eV": -0.9}, "Rh 4d": {"electrons_per_atom": 8.4, "centre_eV": -3.26, "lower_mark_eV": -5.3, "upper_mark_eV": -1.4}, "Ir 5d": {"electrons_per_atom": 8.1, "centre_eV": -3.44, "lower_mark_eV": -5.7, "upper_mark_eV": -1.1}}, "states_at_the_fermi_level_per_eV_per_atom": 0.31, "mean_states_per_eV_per_atom_in_ranges_from_the_fermi_level": {"−1.5 to 0 eV": 1.05, "−0.3 to 0 eV": 0.38, "0 to 0.3 eV": 0.37, "0 to 1.5 eV": 0.7}, "shares_at_the_fermi_level_percent": {"Fe 3d": 66, "Ir 5d": 9, "Rh 4d": 6, "the rest": 19}, "states_at_the_fermi_level_per_eV_per_atom_of_its_element": {"Fe 3d": 0.28, "Rh 4d": 0.16, "Ir 5d": 0.22}}, "ground_state": {"method": "r²SCAN", "program": "our DFT code", "energy_above_hull_meV_per_atom": 8, "magnetic_order": "ferromagnetic"}, "notes_on_the_results": {"notes": ["Within 1.5 eV of the Fermi level the density of states, per eV and atom and averaged over about 0.1 eV, is highest (1.61) at −1.45 eV. Within 1.5 eV of the Fermi level it is lowest (0.31) at the Fermi level."]}, "run_times": {"this_property": ["Our DFT code, r²SCAN single point with density of states (8 atoms, 432 k-points, 2,662-point k-mesh for the density of states, spin-polarised): 31 s on 16 vCPUs (AMD EPYC)."]}}